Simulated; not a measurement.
{"formula": "Pd8BiAs2", "space_group": "P-1", "property": "relaxed structure and formation energy", "method": {"name": "r²SCAN", "program": "dft", "known_error": "On compounds other than oxides and halides in our tests, it missed measured formation enthalpies by 0.06 eV per atom and volumes by 1.6% on average. Its competing phases and elements may have used any of our builds. Put on one zero, their energies agreed within 0.13 meV per atom in nine of ten, but about one magnetic run in fifty ended in another state."}, "notes": ["A learned potential took the relaxation's first steps, and DFT finished it. No distortion of lower symmetry was looked for, except any that an order of spins or orbitals brings, so the crystal may be unstable against one.", "The values with spin–orbit coupling rest on a further run, with no atom moved. All the others leave it out. In our tests on four compounds of Pb, formation energies lay 0.12 eV per atom below measured enthalpies on average without the coupling, and 0.03 below with it.", "The hull is built from a list of measured and predicted phases of these elements, in the same method. Most of those were relaxed by a learned potential and then loosely by DFT, which in a few left the potential's cell as it was.", "In our tests the cohesive energies of 22 transition metals missed by 0.4 eV per atom on average, and a compound carries its elements' errors in proportion.", "Without spin–orbit coupling, which lowers free atoms of Tl, Pb, Bi and Po, the cohesive energy is too high.", "The states at the Fermi level are averaged over about 0.1 eV.", "A label such as Pd1 counts that element's sites, in the structure's order.", "The formation energy is relative to fcc Pd (ferromagnetic in r²SCAN, unlike the real metal; the moments lower that metal by about 10 meV per Pd atom), rhombohedral Bi and black As (not its usual form).", "Our list of phases has no other structure of this formula, so none was compared."], "values": {"formation_energy_eV_per_atom": -0.344, "energy_above_hull_meV_per_atom": 0, "cohesive_energy_eV_per_atom": 4.06, "band_gap_eV": 0.0, "states_at_fermi_level_per_eV_per_atom": 0.32, "unenhanced_sommerfeld_coefficient_mJ_per_K2_per_mol_of_atoms": 0.75, "density_g_per_cm3": 11.26, "volume_Å3_per_atom": 16.22, "magnetic_order": "none", "formation_energy_with_spin_orbit_eV_per_atom": -0.322, "band_gap_with_spin_orbit_eV": 0.0, "states_at_fermi_level_with_spin_orbit_per_eV_per_atom": 0.32, "dimensions_of_bonding": 3, "is_polar": false, "nearest_neighbours_Å": {"Pd–As": 2.45, "Pd–Bi": 2.78}, "neighbours": {"Pd1": "3 As (1 at 2.53, 1 at 2.62 and 1 at 2.65 Å), 8 Pd at 2.80 to 3.08 Å and 1 Bi at 2.89 Å", "Pd2": "2 As at 2.48 and 2.56 Å, 8 Pd at 2.77 to 3.11 Å and 1 Bi at 2.85 Å", "Pd3": "2 As at 2.45 and 2.57 Å, 7 Pd at 2.76 to 3.08 Å and 2 Bi at 2.78 and 3.53 Å", "Pd4": "2 As at 2.57 and 3.29 Å, 9 Pd at 2.80 to 3.11 Å and 2 Bi at 2.84 and 2.90 Å [1 more As at 3.55 Å]", "Bi": "12 Pd (10 at 2.78 to 2.90 and 2 at 3.53 Å)", "As": "9 Pd (8 at 2.45 to 2.65 and 1 at 3.29 Å)"}, "lowest_mixture_of_other_formulas": [{"formula": "Pd5BiAs", "space_group": "P4/mmm", "share_of_atoms": 0.636, "formation_energy_eV_per_atom": -0.325, "structure_is_by_analogy": true}, {"formula": "Pd3As", "space_group": "I-4", "share_of_atoms": 0.364, "formation_energy_eV_per_atom": -0.368, "structure_is_from": "the Materials Project"}], "energy_above_that_mixture_meV_per_atom": -3}, "structure": {"cell": {"a": 4.839, "b": 5.728, "c": 7.368, "alpha": 110.75, "beta": 104.53, "gamma": 98.51}, "sites": [["Pd", "2i", 0.1532, 0.8926, 0.3628], ["Pd", "2i", 0.2006, 0.4247, 0.3911], ["Pd", "2i", 0.2476, 0.5837, 0.9562], ["Pd", "2i", 0.3865, 0.9078, 0.7647], ["Bi", "1a", 0, 0, 0], ["As", "2i", 0.4026, 0.3078, 0.6822]], "relaxed_in": "r²SCAN", "before_relaxation": {"source": "a calculated one from the Alexandria database", "space_group": "P-1", "cell": {"a": 4.902, "b": 5.763, "c": 7.422, "alpha": 110.51, "beta": 104.48, "gamma": 98.84}, "sites": [["Pd", "2i", 0.1525, 0.8932, 0.363], ["Pd", "2i", 0.2001, 0.4251, 0.3914], ["Pd", "2i", 0.2476, 0.5824, 0.9574], ["Pd", "2i", 0.3876, 0.905, 0.7636], ["Bi", "1a", 0, 0, 0], ["As", "2i", 0.4035, 0.3082, 0.6831]]}}, "notes_on_the_results": {"notes": ["Through its 3 As, Pd1 shares edges with 2 Pd, and corners with 20 Pd (Pd–As–Pd 65 to 153°). Through their 2 As, Pd2 and Pd3 each share an edge with 1 Pd, and corners with 14 Pd (Pd–As–Pd 56 to 153°). Through its 2 As, Pd4 shares corners with 16 Pd (Pd–As–Pd 56 to 156°). That count leaves out Bi.", "The relaxed crystal is itself among the listed phases, one from Alexandria.", "No lower state came from starting with parallel spins."]}, "run_times": {"relaxation_and_ground_state": ["The learned potential PET-MAD, first guess at the structure, which DFT may not use (11 atoms): 10 s on 4 vCPUs (AMD EPYC).", "r²SCAN single point (11 atoms, 60 k-points, spin-polarised): 23 s on 4 vCPUs (AMD EPYC).", "r²SCAN single point, 4 runs (11 atoms): from 10 s (210 k-points, light settings) to 20 s (560 k-points) on 16 vCPUs (AMD EPYC), summing to 62 s.", "r²SCAN relaxation (11 atoms, 240 k-points, 5 steps): 21 s on 16 vCPUs (AMD EPYC).", "r²SCAN single point with band energies (11 atoms, 270 k-points, bands at 724 k-points): 29 s on 16 vCPUs (AMD EPYC).", "r²SCAN single point with density of states (11 atoms, 120 k-points, 960-point k-mesh for the density of states): 20 s on 16 vCPUs (AMD EPYC).", "r²SCAN+SOC single point with density of states (11 atoms, 120 k-points, 960-point k-mesh for the density of states): 2.0 min on 16 vCPUs (AMD EPYC).", "Together these used 69 vCPU-minutes."]}}